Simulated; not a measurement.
{"formula": "Sc3TiGa12", "space_group": "P4/mmm", "property": "plasma frequency and Fermi velocity", "method": {"name": "r²SCAN", "program": "The DFT code and BoltzTraP2 26.3.1", "known_error": "In our tests on 28 metals, its plasma frequencies missed the measured ones by 13% in the median and were mostly too high, most of all in the magnets Fe and FeSn, at 1.7 and 2.6 times the measured."}, "notes": ["BoltzTraP2 interpolated the bands from 1309 irreducible k-points. The sums over the Fermi surface are at 300 K, without spin–orbit coupling. The plasma frequency is Drude's, unscreened. All electrons are taken to have one mean free path λ, which isn't calculated. Correlations that make electrons heavier are left out."], "values": {"plasma_frequency_eV": 5.61, "rms_fermi_velocity_1e5_m_per_s": 7.23, "resistivity_times_mean_free_path_1e-16_ohm_m2": 12.6, "lowest_plasma_frequency_eV": 5.47, "highest_plasma_frequency_eV": 5.68, "resistivity_times_mean_free_path_along_best_axis_1e-16_ohm_m2": 12.2, "resistivity_times_mean_free_path_along_worst_axis_1e-16_ohm_m2": 13.6}, "structure": {"cell": {"a": 4.043, "c": 16.14}, "sites": [["Sc", "1a", 0, 0, 0], ["Sc", "2g", 0, 0, 0.2543], ["Ti", "1b", 0, 0, 0.5], ["Ga", "1c", 0.5, 0.5, 0], ["Ga", "1d", 0.5, 0.5, 0.5], ["Ga", "2h", 0.5, 0.5, 0.2527], ["Ga", "4i", 0, 0.5, 0.1266], ["Ga", "4i", 0, 0.5, 0.3799]], "relaxed_in": "r²SCAN", "starting_structure": "a calculated one from the Alexandria database"}, "ground_state": {"method": "r²SCAN", "program": "dft", "energy_above_hull_meV_per_atom": 16, "magnetic_order": "none"}, "notes_on_the_results": {"notes": ["The plasma frequency is 5.68 eV in the ab plane and 5.47 along c, with a root mean square of 5.61. On their own k-mesh, these sums have 0.38 states per eV and atom at the Fermi level.", "The resistivity times λ is 12.2 × 10⁻¹⁶ Ω m² in the ab plane and 13.6 along c, with a harmonic mean of 12.6."]}, "run_times": {"this_property": ["r²SCAN single point with band energies, 9 runs (16 atoms, 196 k-points): from 10 s (bands at 40 k-points) to 56 s (bands at 1,309 k-points) on 16 vCPUs (AMD EPYC), summing to 4.4 min.", "BoltzTraP2, band interpolation and Boltzmann transport, 5 runs (16 atoms, 8 bands): from 8 s (40 irreducible k-points) to 21 s (1,309 irreducible k-points) on 4 vCPUs (Intel Xeon), summing to 63 s.", "Together these used 74 vCPU-minutes."]}}